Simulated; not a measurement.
{"formula": "Ba2WO5", "space_group": "Pnma", "property": "refractive index and optical absorption", "method": {"name": "r²SCAN by independent particles, moved to HSE06's gap, without excitons, local fields, phonons or spin–orbit coupling", "program": "dft", "known_error": "In our tests on 54 crystals with direct gaps over 1.2 eV, it missed the refractive index measured below the gap by 3% on average, while Abbe numbers were about a quarter too high, and absorption near the edge was often only half the measured."}, "notes": ["If p, d or f levels of W form a band edge, spin–orbit coupling mixes them, which can brighten a weak or forbidden transition, though not one that parity forbids.", "The onsets share the error of HSE06's gap. In our tests on 35 oxides of early transition metals to which it gave over 4 eV, HSE06's gap was always wider than the measured one, mostly an edge of absorption, by 1.0 eV on average.", "Coordinates of k are in the reciprocal axes of the conventional cell.", "The remaining notes are on the crystal's structure and ground state.", "In a wide-gap oxide of Ti, V, Nb, Ta, Mo or W, the gap in r²SCAN is typically 0 to 15% below the measured edge of absorption, by our tests."], "structure": {"cell": {"a": 7.422, "b": 5.736, "c": 11.533}, "sites": [["Ba", "4c", 0.0218, 0.25, 0.2143], ["Ba", "4c", 0.3229, 0.25, 0.9158], ["W", "4c", 0.322, 0.25, 0.5657], ["O", "4a", 0, 0, 0], ["O", "4c", 0.2251, 0.25, 0.4092], ["O", "4c", 0.4734, 0.25, 0.6947], ["O", "8d", 0.1768, 0.0103, 0.6143]], "relaxed_in": "r²SCAN", "starting_structure": "a calculated one from the Materials Project"}, "values": {"refractive_index_at_long_wavelengths": 2.07, "electronic_permittivity": 4.3, "refractive_index_at_589_nm": 2.12, "refractive_index_at_589_nm_by_polarisation": {"along a": 2.1, "along b": 2.14, "along c": 2.13}, "birefringence_at_long_wavelengths": 0.033, "birefringence_at_589_nm": 0.037, "abbe_number": 29, "onset_of_direct_absorption_at_1_per_μm_eV": 4.35, "onset_above_band_gap_eV": 0.08, "onset_of_direct_absorption_at_10_per_μm_eV": 4.92, "direct_absorption_at_589_nm_per_μm": 0, "efficiency_of_an_ideal_solar_cell_0.5_μm_thick_by_direct_absorption_percent": 0.0}, "ground_state": {"method": "r²SCAN", "program": "dft", "energy_above_hull_meV_per_atom": 0, "magnetic_order": "none"}, "notes_on_the_results": {"notes": ["Every transition is moved up by 1.00 eV, which makes the least direct gap 4.33 eV, as in HSE06. The band gap in HSE06 is 4.27 eV, and without phonons nothing is absorbed between the two.", "The transition across r²SCAN's least direct gap, at the zone-boundary point k = (0.5, 0, 0.5), is weak: its Kane energy 2|p|²/m is 0.26 eV, as a mean over polarisations (0.11 along a, 0.37 along b and 0.29 along c). Several states lie at each end, and the Kane energy is summed over those at one end. The first transition at that point whose mean Kane energy is 1 eV or more lies 1.09 eV higher.", "The polarisations' onsets lie close together: their spread, from where one reaches 1 per μm to where all do, is 0.08 eV.", "Up to 11 eV, the mean ε₂, smoothed, has peaks of 6.6 at 6.2 eV and 5.2 at 9.7 eV."]}, "run_times": {"this_property": ["HSE06 single point with band energies (32 atoms, 18 k-points, bands at 3 k-points): 2.5 min on 16 vCPUs (AMD EPYC).", "r²SCAN single point with independent-particle optics, 2 runs (32 atoms, 36 k-points): 90 s (1 k-point for the optics, 112 empty bands) and 45 min (162 empty bands) on 4 vCPUs (Intel Xeon).", "Together these used 3.7 vCPU-hours."]}}